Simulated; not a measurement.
{"formula": "Li3BiZn2O6", "space_group": "C2/m", "property": "electric field gradients and quadrupole couplings", "method": {"name": "r²SCAN", "program": "dft", "known_error": "In our tests on 74 crystals, 83 quadrupole couplings of various elements lay typically 10% from the measured ones, and within 25% four times in five, though small ones can be far off."}, "notes": ["The gradients are for atoms at rest. Vzz is the tensor's principal value of largest size. A coupling is the size of eQVzz/h, for the isotope's tabulated quadrupole moment Q (Stone, IAEA, INDC(NDS)-0833, 2021, and for Bi arXiv:2503.19488). A site's number counts its element's sites in the structure's order. The gradients are calculated with harder PAW data than usual, which can change the gradients at elements other than Bi by about a tenth.", "Spin–orbit coupling is left out, which can move the gradients at and beside Bi. In our tests it moved some heavy elements' by next to nothing, and Bi's in Bi₂Se₃ by over half.", "The remaining notes are on the crystal's structure and ground state.", "The gap of an oxide of Zn, Cd, In or tetravalent Sn in r²SCAN is often half the real one."], "caution": "Some of these results are doubtful; see the notes after them.", "values": {"sites": {"Li1": {"Vzz_1e21_V_per_m2": -0.059, "asymmetry": 0.98, "isotope": "7Li", "quadrupole_coupling_size_MHz": 0.057, "highest_NQR_line_MHz": 0.033}, "Li2": {"Vzz_1e21_V_per_m2": -0.053, "asymmetry": 0.95, "isotope": "7Li", "quadrupole_coupling_size_MHz": 0.051, "highest_NQR_line_MHz": 0.029}, "Bi": {"Vzz_1e21_V_per_m2": -5.79, "asymmetry": 0.99, "isotope": "209Bi", "quadrupole_coupling_size_MHz": 59.1, "highest_NQR_line_MHz": 9.02}, "Zn": {"Vzz_1e21_V_per_m2": 1.1, "asymmetry": 0.39, "isotope": "67Zn", "quadrupole_coupling_size_MHz": 3.25, "highest_NQR_line_MHz": 0.947}, "O1": {"Vzz_1e21_V_per_m2": 7.39, "asymmetry": 0.23, "isotope": "17O", "quadrupole_coupling_size_MHz": 4.57, "highest_NQR_line_MHz": 1.36}, "O2": {"Vzz_1e21_V_per_m2": 6.75, "asymmetry": 0.19, "isotope": "17O", "quadrupole_coupling_size_MHz": 4.18, "highest_NQR_line_MHz": 1.24}}}, "structure": {"cell": {"a": 5.317, "b": 9.213, "c": 5.226, "beta": 109.61}, "sites": [["Li", "2a", 0, 0, 0], ["Li", "4g", 0, 0.3213, 0], ["Bi", "2d", 0, 0.5, 0.5], ["Zn", "4h", 0, 0.1662, 0.5], ["O", "4i", 0.2487, 0, 0.7348], ["O", "8j", 0.2425, 0.3354, 0.7395]], "relaxed_in": "r²SCAN", "starting_structure": "a calculated one, made by putting other elements into a structure from the Materials Project or the Crystallography Open Database and relaxing it with the learned potential PET-OMat"}, "ground_state": {"method": "r²SCAN", "program": "dft", "energy_above_hull_meV_per_atom": 18, "magnetic_order": "none"}, "notes_on_the_results": {"notes": ["By Löwdin's projections, Bi's p orbital along the axis of Vzz holds 0.61 electrons, and the two across it 0.60 each on average. These counts move charge from anions to cations, so they compare only between sites with like neighbours, and to about 0.03 electron. In our tests an imbalance of under 0.2 electron followed the gradient poorly.", "Where the asymmetry is near 1, Vzz's sign and axis say little."]}, "run_times": {"this_property": ["r²SCAN single point with electric field gradients (12 atoms, 288 k-points, 800 eV cutoff): 25 s on 4 vCPUs (AMD EPYC).", "r²SCAN single point (12 atoms, 288 k-points): 10 s on 4 vCPUs (AMD EPYC).", "Together these used 2.3 vCPU-minutes."]}}